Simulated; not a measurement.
{"formula": "CsFeZrSe3", "space_group": "P2_1/m", "property": "refractive index and optical absorption", "method": {"name": "r²SCAN+rVV10 by independent particles, moved to HSE06's gap, without excitons, local fields, phonons or spin–orbit coupling", "program": "dft", "known_error": "We have no test on magnets, and in our tests on 54 other crystals with direct gaps over 1.2 eV, it missed the refractive index measured below the gap by 3% on average."}, "notes": ["HSE06 can open a false gap in a magnetic chalcogenide, pnictide or intermetallic compound of V, Cr, Fe, Co or Ni that is really a metal, or make a real gap far too wide: in one of our tests three times the measured one.", "The onsets share the error of HSE06's gap. In our tests on 44 magnetic insulators of 3d metals, HSE06 missed the measured gap, mostly an edge of absorption, by 0.7 eV on average, and was usually too wide.", "The remaining notes are on the crystal's structure and ground state.", "r²SCAN's large moments can open a gap in a chalcogenide or pnictide of Fe, Co or Ni that is really a metal, as FeSe is, though a real gap may also be over twice as wide.", "r²SCAN+rVV10 can choose the wrong magnetic order, or give one to a crystal that really has none.", "r²SCAN puts the magnetic metals Cr, Fe and Co too low in energy beside many of their compounds, so this crystal's energy above the hull may be too high."], "caution": "Some of these results are doubtful; see the notes after them.", "values": {"refractive_index_at_long_wavelengths": 2.78, "electronic_permittivity": 7.74, "refractive_index_at_589_nm": 3.16, "refractive_index_at_589_nm_by_polarisation": {"at 22° from c": 2.55, "at 48° from a": 3.13, "along b": 3.72}, "birefringence_at_long_wavelengths": 0.565, "birefringence_at_589_nm": 1.175, "abbe_number": null, "onset_of_direct_absorption_at_1_per_μm_eV": 0.96, "onset_above_band_gap_eV": 0.01, "onset_of_direct_absorption_at_10_per_μm_eV": 2.04, "direct_absorption_at_589_nm_per_μm": 13, "efficiency_of_an_ideal_solar_cell_0.5_μm_thick_by_direct_absorption_percent": 28.3}, "structure": {"cell": {"a": 9.331, "b": 3.905, "c": 10.079, "beta": 116.43}, "sites": [["Cs", "2e", 0.2418, 0.25, 0.2583], ["Fe", "2e", 0.0954, 0.25, 0.6175], ["Zr", "2e", 0.6941, 0.25, 0.1578], ["Se", "2e", 0.1185, 0.25, 0.867], ["Se", "2e", 0.5171, 0.25, 0.8529], ["Se", "2e", 0.7987, 0.25, 0.4587]], "relaxed_in": "r²SCAN+rVV10", "starting_structure": "a calculated one from the Alexandria database"}, "ground_state": {"method": "r²SCAN+rVV10", "program": "dft", "energy_above_hull_meV_per_atom": 15, "magnetic_order": "antiferromagnetic"}, "notes_on_the_results": {"notes": ["Every transition is moved up by 0.62 eV, which makes the least direct gap 0.96 eV, as in HSE06. That is also its band gap.", "The transition across r²SCAN+rVV10's least direct gap is weak: its Kane energy 2|p|²/m is 0.02 eV, as a mean over polarisations. The first transition at that point whose mean Kane energy is 1 eV or more lies 1.52 eV higher.", "Some polarisation reaches 1 per μm at 0.96 eV, and at 1.27 eV all of them do, a spread of 0.31 eV. The first polarisation lies at 45° from c and the last at 27° from a, 81° apart.", "Up to 8 eV, the mean ε₂, smoothed by 0.1 eV, has peaks of 6.8 at 3.4 eV, 4.9 at 4.2 eV and 7.0 at 6.5 eV.", "Light of 589 nm lies above the direct gap, so the index there is the real part of a complex one, which we haven't tested and which can change fast with the wavelength. The mean index doesn't rise from 656 nm to 486, where it is 3.16 and 2.89, so it has no Abbe number.", "Sunlight (AM1.5G) offers 50.5 mA/cm² above the band gap of 0.96 eV, of which a film 500 nm thick on a mirror, with no reflection at its front, absorbs 46.0. With only the radiative loss of a perfect absorber with that gap, a film's efficiency would be 28.3%. That is as uncertain as the absorption near the edge.", "The shift exceeds the gap that it corrects, so the strength of the absorption near the edge is uncertain. Where that absorption is strong, the index is uncertain too, even at long wavelengths. In a magnet one shift for all transitions is crude, and those within an ion's own shell, which colour many such crystals, are missing."]}, "run_times": {"this_property": ["HSE06 single point with band energies, 3 runs (24 atoms, 18 k-points, spin-polarised): from 2.2 min (bands at 7 k-points) to 3.0 min (bands at 8 k-points) on 32 vCPUs (Intel Xeon), summing to 7.7 min.", "PBEsol+U single point, 4 runs (24 atoms, 6 k-points, spin-polarised): 12 to 24 s each on 4 vCPUs (Intel Xeon), summing to 81 s.", "PBEsol+U search for the lowest filling of the orbitals (24 atoms, 6 k-points, spin-polarised, light settings): 1.9 min on 4 vCPUs (Intel Xeon).", "r²SCAN+rVV10 single point with independent-particle optics (24 atoms, 64 k-points, 32-point k-mesh for the optics, 327 bands, k·p interpolation between the k-points, spin-polarised): 5.7 min on 16 vCPUs (Intel Xeon).", "r²SCAN+rVV10 single point with independent-particle optics (24 atoms, 64 k-points, 1 k-point for the optics, 71 empty bands, spin-polarised): 2.9 min on 16 vCPUs (Intel Xeon).", "Together these used 6.6 vCPU-hours."]}}